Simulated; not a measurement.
{"material": "amorphous Al₀.₆Ta₀.₄O₁.₉ on Si", "family": "amorphous insulators on silicon, germanium and other cubic channels", "design": {"channel": "Si", "host": "Al", "guest": "Ta", "share": 0.4, "nitrogen": 0}, "what": "one periodic stack of amorphous Al₀.₆Ta₀.₄O₁.₉ and Si(001), with two interfaces", "formula": "Al24Ta16O92Si88", "method": "A stack is periodic, with two abrupt interfaces on Si(001), and has no native oxide, interlayer, hydrogen or fixed charge. The insulator has just enough extra anions to take the electrons of the faces' cut bonds. The insulator was melted and quenched between the faces by the learned potential PET-MAD, with every mass set to 25 u, under restraints that keep the channel whole, its back bonds free of anions, the anions apart and the film unpolarised. Then r²SCAN relaxed it for up to about eight steps at one k-point, with the channel's inner planes held, and lined up the two sides by the potentials at their atoms. The insulator's edges are medians over 6 cells of the glass alone, which PET-MAD quenched and r²SCAN relaxed. They are from PBE0 with 1/ε∞ of exact exchange, in one snapshot of PET-MAD's zero-point and 300 K vibrations. The channel's edges are HSE06's at r²SCAN's lattice, with the valence edge raised as spin–orbit coupling raises r²SCAN's. The code is our DFT code, but for the channel's lattice and spin–orbit shift and the glass's ε∞, which are VASP's.", "check_against_measurements": {"summary": "This method failed its check, against internal photoemission from one group on 12 channels and photoemission from seven groups on silicon. Between channels, a change in the insulator's conduction edge over the channel's valence edge was 0.68 eV off (root mean square), where 0.5 was allowed and predicting no change gives 0.70. A change of insulator was 0.69 eV off for electrons, against 0.64, and 0.87 for holes, against 0.92. Without silica, both were about twice as far off as predicting no change. Against internal photoemission, the conduction edges of insulators other than silica lay 0.5 eV too low on silicon, on average, and 0.5 eV too high on germanium. Barriers for holes were 0.7 eV too high on average, and Al₂O₃'s and HfO₂'s on silicon 0.9 to 2.3 eV too high. Nine of the alloy channels weren't compared, SiGe among them. The channel's gap, which the barrier for electrons subtracts, is unchecked, as are the density, the permittivity and the bonds.", "properties": {}}, "caveats": ["The potential feels no long-range field, and it sets where the ions near the interface end up, and so the interface's dipole. Melting eight pairs again in r²SCAN moved their mean barriers by up to 0.7 eV, and the standard errors leave that out.", "A stack has a gap if r²SCAN gives it over 0.3 eV at its one k-point. The others are averaged in, and the mean is unsound if they are the majority.", "By our own rule, a cell is partly crystallised if its cations' strongest Bragg peak is over half a perfect crystal's. Glassy ones have 0.15 to 0.4 of it, and some lie between.", "The hybrid's gaps of these glasses can miss those of real films by about 2 eV either way. Silica's is 9.9 eV against a measured 8.9 (Afanas'ev and Stesmans, 2000)."], "why_null": "On silicon, melts by this potential put the conduction edges of Al₂O₃, AlN and ZrO₂ 0.9 to 1.7 eV below those from internal photoemission, so such melts' barriers are left null where the cations are mostly Al or mostly Zr.", "against_photoemission": "This very pair wasn't compared. In the check's Al₂O₃ on Si, the insulator's conduction edge over the channel's valence edge is 1.37 eV below the median of 4 series of measurements (whose values span 0.6 eV), and the barrier for holes is 1.87 eV above the median of 6 series of measurements (whose values span 1.0 eV). This design may miss by another amount.", "this_stack": {"electron_barrier_ev": null, "hole_barrier_ev": null, "r2scan_gap_at_one_k_point_ev": 0.277}, "mean_of_all_stacks": {"electron_barrier_ev": null, "hole_barrier_ev": null, "percent_with_a_gap": 70.0}, "partly_crystallised": false, "strongest_bragg_peak_of_the_cations": 0.183, "mean_atom_of_the_channel_faces": {"bonds_to_insulator_anions": 2.0, "bonds_to_insulator_cations": 0.0, "bonds_along_the_face": 0.0, "share_with_under_four_bonds": 0.0}, "largest_force_left_ev_angstrom": 0.063, "quench_ps": 14.4, "structure_from_learned_potential": {"lattice_angstrom": [[10.88, 0.0, 0.0], [0.0, 10.88, 0.0], [0.0, 0.0, 32.804]], "sites_fractional": [["Si", 0.9732, 0.9845, 0.413], ["Si", 0.2696, 0.2682, 0.4115], ["Si", 0.015, 0.5209, 0.4111], ["Si", 0.2182, 0.7307, 0.4169], ["Si", 0.5183, 0.021, 0.417], ["Si", 0.7299, 0.223, 0.4131], ["Si", 0.4799, 0.4712, 0.4164], ["Si", 0.7725, 0.7748, 0.4139], ["Si", 0.1234, 0.3749, 0.3723], ["Si", 0.3771, 0.1222, 0.3731], ["Si", 0.1206, 0.8747, 0.3738], ["Si", 0.3731, 0.6251, 0.3778], ["Si", 0.6232, 0.3712, 0.3736], ["Si", 0.8685, 0.1204, 0.3704], ["Si", 0.6219, 0.8766, 0.3748], ["Si", 0.8724, 0.6286, 0.372], ["Si", 0.9979, 0.2485, 0.3318], ["Si", 0.2487, 0.9983, 0.3327], ["Si", 0.9994, 0.7514, 0.3309], ["Si", 0.2518, 0.5023, 0.3324], ["Si", 0.4997, 0.2486, 0.3312], ["Si", 0.745, 0.9955, 0.3305], ["Si", 0.4973, 0.7479, 0.3341], ["Si", 0.7474, 0.4986, 0.3325], ["Si", 0.125, 0.125, 0.2902], ["Si", 0.375, 0.375, 0.2902], ["Si", 0.125, 0.625, 0.2902], ["Si", 0.375, 0.875, 0.2902], ["Si", 0.625, 0.125, 0.2902], ["Si", 0.875, 0.375, 0.2902], ["Si", 0.625, 0.625, 0.2902], ["Si", 0.875, 0.875, 0.2902], ["Si", 0.0, 0.0, 0.2487], ["Si", 0.25, 0.25, 0.2487], ["Si", 0.0, 0.5, 0.2487], ["Si", 0.25, 0.75, 0.2487], ["Si", 0.5, 0.0, 0.2487], ["Si", 0.75, 0.25, 0.2487], ["Si", 0.5, 0.5, 0.2487], ["Si", 0.75, 0.75, 0.2487], ["Si", 0.125, 0.375, 0.2073], ["Si", 0.375, 0.125, 0.2073], ["Si", 0.125, 0.875, 0.2073], ["Si", 0.375, 0.625, 0.2073], ["Si", 0.625, 0.375, 0.2073], ["Si", 0.875, 0.125, 0.2073], ["Si", 0.625, 0.875, 0.2073], ["Si", 0.875, 0.625, 0.2073], ["Si", 0.0, 0.25, 0.1658], ["Si", 0.25, 0.0, 0.1658], ["Si", 0.0, 0.75, 0.1658], ["Si", 0.25, 0.5, 0.1658], ["Si", 0.5, 0.25, 0.1658], ["Si", 0.75, 0.0, 0.1658], ["Si", 0.5, 0.75, 0.1658], ["Si", 0.75, 0.5, 0.1658], ["Si", 0.125, 0.125, 0.1244], ["Si", 0.375, 0.375, 0.1244], ["Si", 0.125, 0.625, 0.1244], ["Si", 0.375, 0.875, 0.1244], ["Si", 0.625, 0.125, 0.1244], ["Si", 0.875, 0.375, 0.1244], ["Si", 0.625, 0.625, 0.1244], ["Si", 0.875, 0.875, 0.1244], ["Si", 0.0009, 0.9987, 0.081], ["Si", 0.2516, 0.2503, 0.0839], ["Si", 0.9936, 0.5023, 0.083], ["Si", 0.2502, 0.7537, 0.0814], ["Si", 0.4962, 0.0044, 0.0831], ["Si", 0.7541, 0.2493, 0.0832], ["Si", 0.4991, 0.5026, 0.0828], ["Si", 0.7564, 0.7431, 0.0809], ["Si", 0.1269, 0.3785, 0.0465], ["Si", 0.3715, 0.1326, 0.0397], ["Si", 0.1246, 0.8776, 0.0368], ["Si", 0.3859, 0.6343, 0.0405], ["Si", 0.626, 0.3748, 0.044], ["Si", 0.8829, 0.1319, 0.0404], ["Si", 0.629, 0.878, 0.0452], ["Si", 0.8731, 0.6122, 0.0347], ["Si", 0.0168, 0.2582, 0.0003], ["Si", 0.2754, 0.9895, 0.9962], ["Si", 0.0298, 0.7186, 0.9975], ["Si", 0.2374, 0.5177, 0.0068], ["Si", 0.5222, 0.2383, 0.002], ["Si", 0.7276, 0.0249, 0.0058], ["Si", 0.4908, 0.7884, 0.9997], ["Si", 0.7213, 0.4911, 0.993], ["O", 0.9832, 0.7635, 0.9532], ["O", 0.192, 0.91, 0.8301], ["O", 0.2491, 0.2759, 0.7023], ["O", 0.2693, 0.2654, 0.9082], ["O", 0.5524, 0.654, 0.6647], ["O", 0.0758, 0.1237, 0.6674], ["O", 0.4556, 0.4536, 0.6995], ["Al", 0.3483, 0.8282, 0.588], ["Al", 0.319, 0.651, 0.8854], ["O", 0.2526, 0.943, 0.6104], ["Al", 0.1294, 0.1934, 0.9196], ["O", 0.3718, 0.0281, 0.8525], ["Al", 0.4683, 0.945, 0.5104], ["O", 0.5216, 0.8953, 0.6895], ["O", 0.2771, 0.7785, 0.6902], ["O", 0.9792, 0.2351, 0.5126], ["Al", 0.0817, 0.2767, 0.8136], ["O", 0.353, 0.8493, 0.5349], ["O", 0.6409, 0.6359, 0.8845], ["Ta", 0.4372, 0.7565, 0.7905], ["Ta", 0.0771, 0.5222, 0.7743], ["Al", 0.9836, 0.6444, 0.5325], ["Ta", 0.1177, 0.1399, 0.4951], ["Ta", 0.8804, 0.3716, 0.4951], ["O", 0.2397, 0.5049, 0.7527], ["O", 0.1942, 0.5408, 0.668], ["O", 0.1127, 0.7265, 0.5313], ["O", 0.5909, 0.8008, 0.8051], ["O", 0.0218, 0.0598, 0.4521], ["O", 0.3171, 0.0389, 0.6899], ["O", 0.4985, 0.7881, 0.6061], ["O", 0.4538, 0.0863, 0.5352], ["O", 0.8658, 0.5693, 0.6592], ["O", 0.2141, 0.2091, 0.4531], ["Al", 0.3744, 0.8878, 0.7081], ["Ta", 0.3936, 0.2285, 0.5562], ["Al", 0.6355, 0.3072, 0.9143], ["Ta", 0.7093, 0.7463, 0.8497], ["Al", 0.3788, 0.1716, 0.7153], ["O", 0.7853, 0.3095, 0.8864], ["O", 0.8427, 0.7881, 0.8825], ["O", 0.9457, 0.4671, 0.4511], ["O", 0.9594, 0.4907, 0.53], ["O", 0.9351, 0.5315, 0.7443], ["O", 0.9148, 0.3245, 0.6954], ["Al", 0.9742, 0.0402, 0.7871], ["Ta", 0.3728, 0.3949, 0.9198], ["O", 0.8475, 0.755, 0.7215], ["Al", 0.5578, 0.5769, 0.7112], ["O", 0.3641, 0.6793, 0.8342], ["O", 0.9504, 0.5323, 0.9059], ["O", 0.2678, 0.7934, 0.902], ["O", 0.0953, 0.6819, 0.7883], ["Al", 0.8868, 0.3873, 0.9237], ["Ta", 0.5348, 0.3377, 0.6433], ["Al", 0.0678, 0.8059, 0.8241], ["O", 0.5015, 0.304, 0.9568], ["O", 0.9069, 0.1064, 0.7411], ["O", 0.9495, 0.8974, 0.8062], ["O", 0.4743, 0.6461, 0.7499], ["O", 0.1175, 0.0522, 0.8925], ["O", 0.2506, 0.7945, 0.4594], ["O", 0.2979, 0.4353, 0.9712], ["O", 0.9553, 0.1771, 0.8199], ["Ta", 0.71, 0.0001, 0.9082], ["O", 0.0704, 0.3233, 0.7609], ["Al", 0.9534, 0.7015, 0.9069], ["O", 0.7491, 0.8176, 0.6418], ["O", 0.0423, 0.7632, 0.6492], ["O", 0.1017, 0.1715, 0.9714], ["Ta", 0.2752, 0.0611, 0.8024], ["O", 0.6103, 0.8751, 0.5222], ["Al", 0.5896, 0.8125, 0.6518], ["O", 0.3585, 0.8912, 0.7637], ["Ta", 0.0178, 0.2086, 0.7175], ["Ta", 0.2847, 0.445, 0.7023], ["Al", 0.1926, 0.7034, 0.6545], ["O", 0.7238, 0.4025, 0.5153], ["O", 0.7621, 0.9605, 0.9617], ["O", 0.7084, 0.5355, 0.7253], ["O", 0.5885, 0.6063, 0.5329], ["O", 0.9485, 0.3565, 0.9717], ["O", 0.445, 0.4721, 0.6196], ["Ta", 0.2269, 0.0802, 0.6419], ["Ta", 0.6897, 0.7295, 0.5137], ["O", 0.4584, 0.3594, 0.5276], ["O", 0.6237, 0.1417, 0.9104], ["O", 0.4918, 0.2224, 0.6834], ["O", 0.2932, 0.6892, 0.6112], ["O", 0.6242, 0.1294, 0.9939], ["O", 0.7857, 0.6554, 0.8061], ["Al", 0.5733, 0.4577, 0.5088], ["O", 0.0633, 0.692, 0.8656], ["O", 0.2328, 0.2179, 0.5342], ["O", 0.2977, 0.2037, 0.6129], ["O", 0.6241, 0.1244, 0.4281], ["O", 0.2344, 0.5095, 0.8872], ["O", 0.0601, 0.4413, 0.827], ["O", 0.8754, 0.8768, 0.4284], ["O", 0.5323, 0.2417, 0.5975], ["O", 0.0122, 0.2839, 0.8947], ["Al", 0.5642, 0.6489, 0.9322], ["O", 0.1387, 0.6168, 0.9874], ["O", 0.1528, 0.9847, 0.515], ["O", 0.1167, 0.6215, 0.4266], ["O", 0.2905, 0.0145, 0.9465], ["O", 0.8446, 0.7232, 0.5376], ["O", 0.3752, 0.8811, 0.0027], ["O", 0.3707, 0.3704, 0.4253], ["Al", 0.8096, 0.634, 0.7549], ["O", 0.513, 0.3735, 0.8867], ["Ta", 0.8801, 0.7352, 0.6665], ["Al", 0.8069, 0.4469, 0.6883], ["Al", 0.206, 0.8331, 0.5083], ["O", 0.5422, 0.5036, 0.4592], ["O", 0.4618, 0.9655, 0.4584], ["Al", 0.0818, 0.5264, 0.8737], ["O", 0.7346, 0.4102, 0.9492], ["O", 0.219, 0.2083, 0.8251], ["O", 0.5302, 0.7934, 0.9516], ["O", 0.6902, 0.3864, 0.6573], ["O", 0.126, 0.0706, 0.7662], ["O", 0.8037, 0.272, 0.4522], ["O", 0.6283, 0.8927, 0.8731], ["O", 0.8489, 0.0539, 0.8826], ["Al", 0.8925, 0.2004, 0.8692], ["Al", 0.4466, 0.6317, 0.6228], ["O", 0.3871, 0.1357, 0.7656], ["Ta", 0.262, 0.9609, 0.8917], ["O", 0.7183, 0.7179, 0.4576], ["O", 0.4245, 0.5825, 0.9185], ["O", 0.628, 0.5954, 0.9771]]}, "structure_after_r2scan": {"lattice_angstrom": [[10.88, 0.0, 0.0], [0.0, 10.88, 0.0], [0.0, 0.0, 32.804]], "sites_fractional": [["Si", 0.9739, 0.9813, 0.4123], ["Si", 0.2712, 0.2688, 0.411], ["Si", 0.0163, 0.5218, 0.4109], ["Si", 0.2188, 0.7292, 0.4163], ["Si", 0.5211, 0.0224, 0.4168], ["Si", 0.7316, 0.2225, 0.413], ["Si", 0.4805, 0.4694, 0.4162], ["Si", 0.774, 0.7741, 0.413], ["Si", 0.1236, 0.3747, 0.3727], ["Si", 0.3781, 0.122, 0.3734], ["Si", 0.1222, 0.8737, 0.3737], ["Si", 0.3744, 0.6243, 0.3782], ["Si", 0.6246, 0.3711, 0.374], ["Si", 0.8697, 0.1199, 0.3708], ["Si", 0.6227, 0.8767, 0.375], ["Si", 0.8732, 0.6277, 0.3718], ["Si", 0.9984, 0.2485, 0.3317], ["Si", 0.2494, 0.9986, 0.3324], ["Si", 0.9997, 0.7515, 0.3306], ["Si", 0.2521, 0.5022, 0.3325], ["Si", 0.5005, 0.2488, 0.3312], ["Si", 0.7458, 0.9958, 0.3304], ["Si", 0.4976, 0.7479, 0.3339], ["Si", 0.7475, 0.4982, 0.3321], ["Si", 0.125, 0.125, 0.2902], ["Si", 0.375, 0.375, 0.2902], ["Si", 0.125, 0.625, 0.2902], ["Si", 0.375, 0.875, 0.2902], ["Si", 0.625, 0.125, 0.2902], ["Si", 0.875, 0.375, 0.2902], ["Si", 0.625, 0.625, 0.2902], ["Si", 0.875, 0.875, 0.2902], ["Si", 0.0, 0.0, 0.2487], ["Si", 0.25, 0.25, 0.2487], ["Si", 0.0, 0.5, 0.2487], ["Si", 0.25, 0.75, 0.2487], ["Si", 0.5, 0.0, 0.2487], ["Si", 0.75, 0.25, 0.2487], ["Si", 0.5, 0.5, 0.2487], ["Si", 0.75, 0.75, 0.2487], ["Si", 0.125, 0.375, 0.2073], ["Si", 0.375, 0.125, 0.2073], ["Si", 0.125, 0.875, 0.2073], ["Si", 0.375, 0.625, 0.2073], ["Si", 0.625, 0.375, 0.2073], ["Si", 0.875, 0.125, 0.2073], ["Si", 0.625, 0.875, 0.2073], ["Si", 0.875, 0.625, 0.2073], ["Si", 0.0, 0.25, 0.1658], ["Si", 0.25, 0.0, 0.1658], ["Si", 0.0, 0.75, 0.1658], ["Si", 0.25, 0.5, 0.1658], ["Si", 0.5, 0.25, 0.1658], ["Si", 0.75, 0.0, 0.1658], ["Si", 0.5, 0.75, 0.1658], ["Si", 0.75, 0.5, 0.1658], ["Si", 0.125, 0.125, 0.1244], ["Si", 0.375, 0.375, 0.1244], ["Si", 0.125, 0.625, 0.1244], ["Si", 0.375, 0.875, 0.1244], ["Si", 0.625, 0.125, 0.1244], ["Si", 0.875, 0.375, 0.1244], ["Si", 0.625, 0.625, 0.1244], ["Si", 0.875, 0.875, 0.1244], ["Si", 0.0005, 1.0, 0.0809], ["Si", 0.2501, 0.2509, 0.0839], ["Si", 0.9946, 0.4999, 0.0827], ["Si", 0.2504, 0.754, 0.0814], ["Si", 0.496, 0.0038, 0.0835], ["Si", 0.7554, 0.2489, 0.0833], ["Si", 0.4973, 0.5038, 0.0837], ["Si", 0.756, 0.7429, 0.0814], ["Si", 0.1263, 0.3764, 0.0447], ["Si", 0.3702, 0.1318, 0.0401], ["Si", 0.1232, 0.8771, 0.0368], ["Si", 0.3858, 0.6338, 0.0404], ["Si", 0.6227, 0.3746, 0.0457], ["Si", 0.8847, 0.1339, 0.039], ["Si", 0.6286, 0.8771, 0.0456], ["Si", 0.8733, 0.6126, 0.0352], ["Si", 0.0202, 0.2559, 0.9973], ["Si", 0.2763, 0.9873, 0.9973], ["Si", 0.0307, 0.717, 0.9983], ["Si", 0.2383, 0.5177, 0.007], ["Si", 0.5222, 0.2364, 0.0041], ["Si", 0.7272, 0.0248, 0.0075], ["Si", 0.4912, 0.7877, 0.0003], ["Si", 0.7159, 0.4954, 0.9968], ["O", 0.9827, 0.7644, 0.9543], ["O", 0.1946, 0.9043, 0.8281], ["O", 0.2402, 0.269, 0.7052], ["O", 0.2752, 0.2616, 0.9077], ["O", 0.553, 0.6467, 0.6637], ["O", 0.0778, 0.1167, 0.6684], ["O", 0.4528, 0.4505, 0.7002], ["Al", 0.3473, 0.8186, 0.5864], ["Al", 0.3177, 0.6461, 0.8849], ["O", 0.2508, 0.9293, 0.6109], ["Al", 0.1343, 0.189, 0.9164], ["O", 0.3737, 0.0258, 0.852], ["Al", 0.4723, 0.9402, 0.5097], ["O", 0.5207, 0.8883, 0.6878], ["O", 0.2803, 0.7646, 0.6881], ["O", 0.9847, 0.2338, 0.5129], ["Al", 0.0727, 0.2757, 0.8238], ["O", 0.3552, 0.8451, 0.5341], ["O", 0.6403, 0.6387, 0.8846], ["Ta", 0.4312, 0.7502, 0.7899], ["Ta", 0.0742, 0.5115, 0.7742], ["Al", 0.9868, 0.6431, 0.5319], ["Ta", 0.1192, 0.1365, 0.4938], ["Ta", 0.8848, 0.3702, 0.4948], ["O", 0.2362, 0.5005, 0.7506], ["O", 0.1911, 0.53, 0.6662], ["O", 0.1152, 0.7276, 0.5325], ["O", 0.581, 0.7997, 0.8066], ["O", 0.0239, 0.0552, 0.4522], ["O", 0.3146, 0.0305, 0.689], ["O", 0.4976, 0.7804, 0.6052], ["O", 0.459, 0.0784, 0.5369], ["O", 0.8648, 0.562, 0.6597], ["O", 0.2156, 0.2089, 0.453], ["Al", 0.3735, 0.8783, 0.7062], ["Ta", 0.3976, 0.2217, 0.5564], ["Al", 0.6349, 0.3017, 0.9181], ["Ta", 0.7064, 0.7506, 0.8498], ["Al", 0.3712, 0.1633, 0.7153], ["O", 0.7914, 0.3092, 0.8899], ["O", 0.8365, 0.7955, 0.8847], ["O", 0.9463, 0.4687, 0.4513], ["O", 0.9652, 0.4891, 0.5304], ["O", 0.9302, 0.5235, 0.745], ["O", 0.9259, 0.3227, 0.6972], ["Al", 0.9713, 0.0388, 0.7866], ["Ta", 0.3752, 0.3927, 0.9205], ["O", 0.8534, 0.7485, 0.7205], ["Al", 0.5577, 0.5714, 0.7107], ["O", 0.3574, 0.6696, 0.8331], ["O", 0.9433, 0.5385, 0.9057], ["O", 0.271, 0.7891, 0.9019], ["O", 0.0905, 0.6728, 0.7888], ["Al", 0.8722, 0.4038, 0.926], ["Ta", 0.5394, 0.329, 0.6441], ["Al", 0.0683, 0.8024, 0.8228], ["O", 0.5017, 0.3005, 0.9581], ["O", 0.9085, 0.103, 0.7403], ["O", 0.9494, 0.8949, 0.8057], ["O", 0.4772, 0.6426, 0.7496], ["O", 0.1246, 0.0428, 0.8921], ["O", 0.252, 0.794, 0.4589], ["O", 0.3019, 0.4348, 0.9713], ["O", 0.9441, 0.1713, 0.8192], ["Ta", 0.7163, 0.9945, 0.9099], ["O", 0.0675, 0.3175, 0.7662], ["Al", 0.9506, 0.7091, 0.9075], ["O", 0.7491, 0.8078, 0.6409], ["O", 0.0442, 0.7526, 0.6482], ["O", 0.1026, 0.1668, 0.9681], ["Ta", 0.2725, 0.0585, 0.8027], ["O", 0.6126, 0.8689, 0.5224], ["Al", 0.5897, 0.8053, 0.6502], ["O", 0.3562, 0.8825, 0.7612], ["Ta", 0.0263, 0.2038, 0.7198], ["Ta", 0.2825, 0.4376, 0.7011], ["Al", 0.194, 0.692, 0.652], ["O", 0.7289, 0.4014, 0.5157], ["O", 0.7613, 0.9559, 0.9637], ["O", 0.7081, 0.5326, 0.7256], ["O", 0.5908, 0.6013, 0.5333], ["O", 0.9604, 0.3509, 0.9649], ["O", 0.4499, 0.4626, 0.6199], ["Ta", 0.2238, 0.0698, 0.641], ["Ta", 0.6915, 0.7238, 0.5126], ["O", 0.4672, 0.3525, 0.5293], ["O", 0.6321, 0.1377, 0.9122], ["O", 0.482, 0.2205, 0.684], ["O", 0.2958, 0.6769, 0.6092], ["O", 0.6257, 0.1301, 0.9943], ["O", 0.7831, 0.6614, 0.8057], ["Al", 0.5775, 0.4536, 0.5085], ["O", 0.059, 0.6968, 0.8662], ["O", 0.2395, 0.2138, 0.5346], ["O", 0.3013, 0.1931, 0.6139], ["O", 0.6254, 0.1259, 0.4294], ["O", 0.229, 0.5088, 0.8883], ["O", 0.0555, 0.4467, 0.8286], ["O", 0.8766, 0.8748, 0.429], ["O", 0.5398, 0.2314, 0.5993], ["O", 0.0329, 0.2729, 0.8821], ["Al", 0.5624, 0.6501, 0.9325], ["O", 0.1386, 0.6148, 0.9867], ["O", 0.1568, 0.9839, 0.5156], ["O", 0.1164, 0.6221, 0.4279], ["O", 0.2979, 0.0122, 0.9471], ["O", 0.8465, 0.7193, 0.5366], ["O", 0.3726, 0.8763, 0.0034], ["O", 0.371, 0.37, 0.4266], ["Al", 0.8096, 0.6319, 0.7549], ["O", 0.5188, 0.3708, 0.8886], ["Ta", 0.8815, 0.7276, 0.6654], ["Al", 0.8125, 0.4404, 0.6907], ["Al", 0.2074, 0.832, 0.5075], ["O", 0.5431, 0.5, 0.4595], ["O", 0.4641, 0.9666, 0.4584], ["Al", 0.0774, 0.5319, 0.8744], ["O", 0.73, 0.4099, 0.953], ["O", 0.2146, 0.203, 0.8247], ["O", 0.5268, 0.7945, 0.9515], ["O", 0.6941, 0.3735, 0.6613], ["O", 0.1242, 0.0672, 0.7655], ["O", 0.8077, 0.2709, 0.4523], ["O", 0.6289, 0.8983, 0.872], ["O", 0.8581, 0.0533, 0.8873], ["Al", 0.8911, 0.1972, 0.8698], ["Al", 0.45, 0.623, 0.621], ["O", 0.3849, 0.1281, 0.7654], ["Ta", 0.2705, 0.957, 0.8929], ["O", 0.719, 0.7144, 0.4565], ["O", 0.4256, 0.5798, 0.9175], ["O", 0.6283, 0.5995, 0.9774]]}, "definitions": "The barrier for holes is the channel's valence edge less the insulator's, and that for electrons is the insulator's conduction edge less the channel's. By our own rule, the glass's valence edge passes over one filled level for every 20 anions, which in oxides usually puts it 0.2 to 0.7 eV under the highest, and with nitrogen can put it further. Its conduction edge passes over up to as many empty levels that are spread over fewer than ten atoms.", "run_times": ["r²SCAN and HSE06 on the channel's crystal in our DFT code (8 atoms): 26 s on 16 vCPUs (Intel Xeon).", "melt, quench and vibrations of the glass with PET-MAD, 6 runs (110 atoms): 2,132 to 2,252 s each on 4 vCPUs (AMD EPYC).", "r²SCAN relaxation of the glass in our DFT code, 6 runs (110 atoms): 205 to 323 s each on 16 vCPUs (AMD EPYC, Intel Xeon).", "levels of the glass in our DFT code, once with HSE06 and twice with dielectric-dependent PBE0, 6 runs (110 atoms): 183 to 778 s each on 16 vCPUs (AMD EPYC, Intel Xeon).", "melt and quench of the insulator on the channel with PET-MAD, 10 runs (220 atoms): 683 to 1,716 s each on 16 vCPUs (AMD EPYC, Intel Xeon).", "r²SCAN relaxation of the stack in our DFT code, 10 runs (220 atoms): 88 to 521 s each on 16 vCPUs (AMD EPYC, Intel Xeon)."]}